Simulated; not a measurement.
{"formula": "C11H12O5", "space_group": "Cc", "property": "electric field gradients and quadrupole couplings", "method": {"name": "r²SCAN+rVV10", "program": "dft", "known_error": "In our tests on 74 crystals, 83 quadrupole couplings of various elements lay typically 10% from the measured ones, and within 25% four times in five, though small ones can be far off."}, "notes": ["The gradients are for atoms at rest. Vzz is the tensor's principal value of largest size. A coupling is the size of eQVzz/h, for the isotope's tabulated quadrupole moment Q (Stone, IAEA, INDC(NDS)-0833, 2021). A site's number counts its element's sites in the structure's order.", "Our tests had no ²H. Where water or a CH₃, NH₃ or NH₄ group turns, a measured coupling is an average, and can be far smaller.", "The remaining notes are on the crystal's structure and ground state.", "In a crystal of molecules, the gap in r²SCAN+rVV10 was typically 35 to 45% narrower than by G₀W₀ in our tests."], "caution": "Some of these results are doubtful; see the notes after them.", "values": {"sites": {"C1": {"Vzz_1e21_V_per_m2": -4.3, "asymmetry": 0.72}, "C2": {"Vzz_1e21_V_per_m2": -3.7, "asymmetry": 0.73}, "C3": {"Vzz_1e21_V_per_m2": 3.16, "asymmetry": 0.3}, "C4": {"Vzz_1e21_V_per_m2": 5.39, "asymmetry": 0.01}, "C5": {"Vzz_1e21_V_per_m2": 4.27, "asymmetry": 0.3}, "C6": {"Vzz_1e21_V_per_m2": 2.15, "asymmetry": 0.8}, "C7": {"Vzz_1e21_V_per_m2": -0.57, "asymmetry": 0.44}, "C8": {"Vzz_1e21_V_per_m2": 3.36, "asymmetry": 0.92}, "C9": {"Vzz_1e21_V_per_m2": 1.87, "asymmetry": 0.31}, "C10": {"Vzz_1e21_V_per_m2": 2.67, "asymmetry": 0.73}, "C11": {"Vzz_1e21_V_per_m2": 3.81, "asymmetry": 0.56}, "H1": {"Vzz_1e21_V_per_m2": 2.71, "asymmetry": 0.06, "isotope": "2H", "quadrupole_coupling_size_MHz": 0.187, "highest_NQR_line_MHz": 0.143}, "H2": {"Vzz_1e21_V_per_m2": 2.95, "asymmetry": 0.04, "isotope": "2H", "quadrupole_coupling_size_MHz": 0.204, "highest_NQR_line_MHz": 0.155}, "H3": {"Vzz_1e21_V_per_m2": 2.66, "asymmetry": 0.09, "isotope": "2H", "quadrupole_coupling_size_MHz": 0.184, "highest_NQR_line_MHz": 0.142}, "H4": {"Vzz_1e21_V_per_m2": 2.75, "asymmetry": 0.1, "isotope": "2H", "quadrupole_coupling_size_MHz": 0.19, "highest_NQR_line_MHz": 0.148}, "H5": {"Vzz_1e21_V_per_m2": 2.8, "asymmetry": 0.05, "isotope": "2H", "quadrupole_coupling_size_MHz": 0.193, "highest_NQR_line_MHz": 0.148}, "H6": {"Vzz_1e21_V_per_m2": 2.55, "asymmetry": 0.05, "isotope": "2H", "quadrupole_coupling_size_MHz": 0.176, "highest_NQR_line_MHz": 0.135}, "H7": {"Vzz_1e21_V_per_m2": 2.82, "asymmetry": 0.04, "isotope": "2H", "quadrupole_coupling_size_MHz": 0.195, "highest_NQR_line_MHz": 0.148}, "H8": {"Vzz_1e21_V_per_m2": 2.77, "asymmetry": 0.06, "isotope": "2H", "quadrupole_coupling_size_MHz": 0.192, "highest_NQR_line_MHz": 0.147}, "H9": {"Vzz_1e21_V_per_m2": 2.75, "asymmetry": 0.1, "isotope": "2H", "quadrupole_coupling_size_MHz": 0.19, "highest_NQR_line_MHz": 0.147}, "H10": {"Vzz_1e21_V_per_m2": 2.88, "asymmetry": 0.07, "isotope": "2H", "quadrupole_coupling_size_MHz": 0.199, "highest_NQR_line_MHz": 0.153}, "H11": {"Vzz_1e21_V_per_m2": 2.64, "asymmetry": 0.04, "isotope": "2H", "quadrupole_coupling_size_MHz": 0.182, "highest_NQR_line_MHz": 0.139}, "H12": {"Vzz_1e21_V_per_m2": 2.66, "asymmetry": 0.03, "isotope": "2H", "quadrupole_coupling_size_MHz": 0.184, "highest_NQR_line_MHz": 0.139}, "O1": {"Vzz_1e21_V_per_m2": 15.4, "asymmetry": 0.35, "Vzz_axis": "at 33° to its shortest bond (to C)", "isotope": "17O", "quadrupole_coupling_size_MHz": 9.54, "highest_NQR_line_MHz": 2.8}, "O2": {"Vzz_1e21_V_per_m2": -14.5, "asymmetry": 0.01, "Vzz_axis": "at 90° to its shortest bond (to C)", "isotope": "17O", "quadrupole_coupling_size_MHz": 8.95, "highest_NQR_line_MHz": 2.68}, "O3": {"Vzz_1e21_V_per_m2": -15.1, "asymmetry": 0.02, "Vzz_axis": "at 88° to its shortest bond (to C)", "isotope": "17O", "quadrupole_coupling_size_MHz": 9.35, "highest_NQR_line_MHz": 2.8}, "O4": {"Vzz_1e21_V_per_m2": 15.9, "asymmetry": 0.41, "Vzz_axis": "at 30° to its shortest bond (to C)", "isotope": "17O", "quadrupole_coupling_size_MHz": 9.82, "highest_NQR_line_MHz": 2.86}, "O5": {"Vzz_1e21_V_per_m2": 17.5, "asymmetry": 0.99, "isotope": "17O", "quadrupole_coupling_size_MHz": 10.8, "highest_NQR_line_MHz": 2.87}}}, "structure": {"cell": {"a": 6.028, "b": 12.18, "c": 13.332, "beta": 92.59}, "sites": [["C", "4a", 0, 0.0033, 0], ["C", "4a", 0.0095, 0.1314, 0.3605], ["C", "4a", 0.0481, 0.2772, 0.624], ["C", "4a", 0.1295, 0.4305, 0.2356], ["C", "4a", 0.1464, 0.1519, 0.9211], ["C", "4a", 0.2501, 0.1346, 0.3719], ["C", "4a", 0.2546, 0.0057, 0.5162], ["C", "4a", 0.3233, 0.0322, 0.6249], ["C", "4a", 0.3358, 0.1159, 0.993], ["C", "4a", 0.3548, 0.1874, 0.0844], ["C", "4a", 0.3616, 0.081, 0.4452], ["H", "4a", 0.041, 0.4136, 0.9527], ["H", "4a", 0.0587, 0.2261, 0.6903], ["H", "4a", 0.0558, 0.3586, 0.2696], ["H", "4a", 0.0976, 0.5045, 0.2784], ["H", "4a", 0.1294, 0.2404, 0.9162], ["H", "4a", 0.1629, 0.1174, 0.8459], ["H", "4a", 0.2041, 0.2995, 0.5916], ["H", "4a", 0.1995, 0.2085, 0.1186], ["H", "4a", 0.3071, 0.4202, 0.2281], ["H", "4a", 0.3333, 0.1838, 0.3174], ["H", "4a", 0.4125, 0.489, 0.0683], ["H", "4a", 0.4957, 0.1123, 0.9576], ["O", "4a", 0.0382, 0.4434, 0.1339], ["O", "4a", 0.2011, 0.0263, 0.6941], ["O", "4a", 0.4012, 0.3185, 0.7966], ["O", "4a", 0.3985, 0.4267, 0.9286], ["O", "4a", 0.4519, 0.3906, 0.4663]], "relaxed_in": "r²SCAN+rVV10", "starting_structure": "a measured one from the Crystallography Open Database"}, "ground_state": {"method": "r²SCAN+rVV10", "program": "dft", "energy_above_hull_meV_per_atom": 268, "magnetic_order": "none"}, "notes_on_the_results": {"notes": ["By Löwdin's projections, O1's p orbital along the axis of Vzz holds 1.28 electrons, and the two across it 1.70 each on average; O4's p orbital along the axis of Vzz holds 1.27 electrons, and the two across it 1.72 each on average; O5's p orbital along the axis of Vzz holds 1.24 electrons, and the two across it 1.74 each on average. These counts move charge from anions to cations, so they compare only between sites with like neighbours, and to about 0.03 electron. In our tests such counts followed large changes of a gradient, but not always those of about 10%.", "Where the asymmetry is near 1, Vzz's sign and axis say little.", "The remaining notes are on the crystal's structure and ground state.", "Its volume ends 6% smaller than in the measured structure from which it began. The calculation leaves out thermal and zero-point expansion."]}, "run_times": {"this_property": ["r²SCAN+rVV10 single point with electric field gradients (56 atoms, 80 k-points): 37 s on 16 vCPUs (Intel Xeon).", "r²SCAN+rVV10 single point (56 atoms, 80 k-points): 56 s on 16 vCPUs (Intel Xeon).", "Together these used 25 vCPU-minutes."]}}